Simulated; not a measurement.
{"formula": "YRhIn5", "space_group": "P4/mmm", "property": "relaxed structure and formation energy", "method": {"name": "r²SCAN", "program": "dft", "known_error": "On alloys and other crystals with few anions or none in our tests, it missed measured formation enthalpies by 0.05 eV per atom and volumes by 1.5% on average. Its competing phases and elements may have used one too. Put on one zero, their energies agreed within 0.13 meV per atom in nine of ten, but about one magnetic run in fifty ended in another state."}, "notes": ["A learned potential took the relaxation's first steps, and DFT finished it. No distortion of lower symmetry was looked for, except any that an order of spins or orbitals brings, so the crystal may be unstable against one.", "The hull is built from a list of measured and predicted phases of these elements, in the same method. Most of those were relaxed by a learned potential and then loosely by DFT, which in a few left the potential's cell as it was.", "In our tests the cohesive energies of 22 transition metals missed by 0.4 eV per atom on average, and a compound carries its elements' errors in proportion.", "The states at the Fermi level are averaged over about 0.1 eV.", "A label such as In1 counts that element's sites, in the structure's order.", "The formation energy is relative to hcp Y (ferromagnetic in r²SCAN, unlike the real metal; the moments lower that metal by about 40 meV per Y atom), fcc Rh and tetragonal In.", "Our list of phases has no other structure of this formula, so none was compared.", "The relaxed crystal is itself among the listed phases, one from the Materials Project."], "structure": {"cell": {"a": 4.63, "c": 7.446}, "sites": [["Y", "1a", 0, 0, 0], ["Rh", "1b", 0, 0, 0.5], ["In", "1c", 0.5, 0.5, 0], ["In", "4i", 0, 0.5, 0.3017]], "relaxed_in": "r²SCAN", "before_relaxation": {"source": "a calculated one from the Materials Project", "space_group": "P4/mmm", "cell": {"a": 4.638, "c": 7.443}, "sites": [["Y", "1a", 0, 0, 0], ["Rh", "1b", 0, 0, 0.5], ["In", "1c", 0.5, 0.5, 0], ["In", "4i", 0, 0.5, 0.3014]]}}, "values": {"formation_energy_eV_per_atom": -0.542, "energy_above_hull_meV_per_atom": 0, "cohesive_energy_eV_per_atom": 3.62, "band_gap_eV": 0.0, "states_at_fermi_level_per_eV_per_atom": 0.3, "unenhanced_sommerfeld_coefficient_mJ_per_K2_per_mol_of_atoms": 0.7, "density_g_per_cm3": 7.97, "volume_Å3_per_atom": 22.8, "magnetic_order": "none", "dimensions_of_bonding": 3, "is_polar": false, "nearest_neighbours_Å": {"Rh–In": 2.75, "In–In": 2.95, "Y–In": 3.23}, "neighbours": {"Y": "12 In (8 at 3.23 and 4 at 3.27 Å)", "Rh": "8 In at 2.75 Å [cube]", "In1": "8 In at 3.23 Å and 4 Y at 3.27 Å [cuboctahedron]", "In2": "2 Rh at 2.75 Å, 7 In (1 at 2.95, 2 at 3.23 and 4 at 3.27 Å) and 2 Y at 3.23 Å"}, "shortest_distances_of_other_pairs_Å": {"Y–Rh": 3.72}, "lowest_mixture_of_other_formulas": [{"formula": "Y2RhIn8", "space_group": "P4/mmm", "share_of_atoms": 0.673, "formation_energy_eV_per_atom": -0.538, "structure_is_by_analogy": true}, {"formula": "RhIn3", "space_group": "P4_2/mnm", "share_of_atoms": 0.245, "formation_energy_eV_per_atom": -0.392, "structure_is_from": "the Materials Project"}, {"formula": "YRhIn2", "space_group": "Cmcm", "share_of_atoms": 0.082, "formation_energy_eV_per_atom": -0.726, "structure_is_by_analogy": true}], "energy_above_that_mixture_meV_per_atom": -24}, "notes_on_the_results": {"notes": ["No lower state came from starting with parallel or opposed spins."]}, "run_times": {"relaxation_and_ground_state": ["r²SCAN single point, 10 runs: from 6 s (7 atoms, 192 k-points, light settings) to 21 s (14 atoms, 96 k-points, spin-polarised, light settings) on 4 vCPUs (AMD EPYC), summing to 2.0 min.", "r²SCAN relaxation (7 atoms, 256 k-points, 4 steps): 12 s on 4 vCPUs (AMD EPYC).", "r²SCAN single point with band energies (7 atoms, 294 k-points, bands at 138 k-points): 15 s on 4 vCPUs (AMD EPYC).", "Together these used 10 vCPU-minutes."]}}